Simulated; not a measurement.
{"formula": "Mg14CoVO16", "space_group": "P4/mmm", "property": "lattice thermal conductivity", "of": {"temperature_K": 300}, "method": {"name": "the phonons' Boltzmann equation with three-phonon, four-phonon and isotope scattering but none by spins, and wave-like tunnelling between branches, on forces from r²SCAN+U", "program": "The DFT code, phono3py 4.13 and FourPhonon 1.3, with our own scripts for the force constants", "known_error": "In our test of r²SCAN near 300 K on 44 crystals that are bonded in three dimensions, it lay typically 13% above single crystals' measured values and 50% above polycrystals', and one in ten was off by a factor of 2. None of those was a metal or a magnet, or held hydrogen."}, "notes": ["The conductivity is a mean over directions, for the perfect lattice as it is at 0 K, whether or not that survives to this temperature.", "The force constants were fitted to the forces in 22 randomly displaced supercells, with Born charges found by perturbation theory with PBEsol+U, on the crystal as relaxed in that, with a U of 3.32 eV on Co and 2.4 eV on V.", "The strongest bonds set the cubic forces' share, which says little of a loosely held atom.", "The carriers' medians are weighted by the heat that each mode carries, and that of the free path needn't be the product of the other two. These medians follow whichever modes still carry the heat, so more scattering can raise them.", "Branches are counted from the lowest at each wavevector.", "The phonons' mesh has 225 wavevectors, and a listed mode's share of the heat is that of all its equivalent wavevectors together. The modes nearest Γ also stand for the longer waves that the mesh misses, so their shares, and those of the lowest frequencies, depend on the mesh.", "Tunnelling between branches is in the conductivity, and is left out of the shares of the heat and of the medians.", "This cell is nearly made up of copies of a smaller one, whose branches it folds together, so tunnelling's share isn't settled. In our test, on structures that a learned potential relaxed and with its forces, practically pure MgO, Si and AlN in cells of 16 to 64 atoms got 11 to 25% less conductivity than in their own cells, and up to 22% of it counted as tunnelling, against under 1%.", "The crystal is taken as perfectly ordered, and any mixing of its elements on one kind of site, as in a solid solution, would usually lower the conductivity, and greatly if their masses differ widely.", "An element's sites are numbered in the order in which the structure lists them.", "The heat capacity and the diffusivity too are the vibrations' alone.", "Wavevectors q are in the reciprocal axes of the conventional cell.", "The remaining notes are on the crystal's structure and ground state.", "In our tests on oxides, the gap in r²SCAN with a U missed measured ones by 0.5 eV on average, and was about as often too wide as too narrow.", "r²SCAN+U can choose the wrong magnetic order, or give one to a crystal that really has none."], "caution": "The crystal's structure or ground state is in some doubt; see the notes after the results.", "values": {"conductivity_W_per_m_K": 31, "conductivity_by_axis_W_per_m_K": {"a": 31, "b": 31, "c": 33}, "isotopically_pure_conductivity_W_per_m_K": 33, "conductivity_in_100_nm_grains_W_per_m_K": 14, "conductivity_by_axis_within_one_100_nm_grain_W_per_m_K": {"a": 13, "b": 13, "c": 16}, "frequency_below_which_heat_is_carried_in_100_nm_grains_cm-1": {"50%": 176, "90%": 384}, "percent_of_heat_by_the_lowest_three_branches_in_100_nm_grains": 42, "lattice_thermal_diffusivity_mm2_per_s": 9.5, "isochoric_heat_capacity_MJ_per_m3_K": 3.3, "heat_carriers": {"median_free_path_nm": 180, "median_speed_km_per_s": 5.9, "median_lifetime_ps": 32, "percent_of_heat_capacity_that_carries_half_the_heat": 0.32}, "frequency_below_which_heat_is_carried_cm-1": {"50%": 93, "90%": 318}, "percent_of_heat_by_frequency_cm-1": {"0 to 50": 20, "50 to 100": 31, "100 to 150": 21, "150 to 200": 8, "200 to 250": 4, "250 to 300": 3, "300 to 350": 6, "350 to 400": 3, "over 400": 3}, "percent_of_heat_by_branch": {"1": 21, "2": 42, "3": 9, "4": 4, "5": 3, "6": 1, "7 to 96": 20}, "modes_that_carry_the_most_heat": [{"branch": 1, "at": "q = (1/5, 0, 0)", "equivalent_wavevectors": 4, "frequency_cm-1": 47, "speed_km_per_s": 5.9, "lifetime_ps": 200, "percent_of_heat": 9.9}, {"branch": 2, "at": "q = (1/5, 0, 0)", "equivalent_wavevectors": 4, "frequency_cm-1": 48, "speed_km_per_s": 5.9, "lifetime_ps": 190, "percent_of_heat": 9.7}, {"branch": 2, "at": "q = (1/5, 0, 1/9)", "equivalent_wavevectors": 8, "frequency_cm-1": 71, "speed_km_per_s": 5.9, "lifetime_ps": 94, "percent_of_heat": 8.8}, {"branch": 2, "at": "q = (1/5, 1/5, 0)", "equivalent_wavevectors": 4, "frequency_cm-1": 67, "speed_km_per_s": 5.9, "lifetime_ps": 110, "percent_of_heat": 4.9}, {"branch": 1, "at": "q = (0, 0, 1/9)", "equivalent_wavevectors": 2, "frequency_cm-1": 52, "speed_km_per_s": 5.9, "lifetime_ps": 160, "percent_of_heat": 4.7}, {"branch": 2, "at": "q = (0, 0, 1/9)", "equivalent_wavevectors": 2, "frequency_cm-1": 52, "speed_km_per_s": 5.9, "lifetime_ps": 160, "percent_of_heat": 4.7}, {"branch": 2, "at": "q = (2/5, 1/5, 0)", "equivalent_wavevectors": 8, "frequency_cm-1": 104, "speed_km_per_s": 5.6, "lifetime_ps": 36, "percent_of_heat": 2.3}, {"branch": 3, "at": "q = (1/5, 0, 1/9)", "equivalent_wavevectors": 8, "frequency_cm-1": 110, "speed_km_per_s": 8.9, "lifetime_ps": 10, "percent_of_heat": 2.1}], "heat_capacity_weighted_anharmonic_linewidth_percent_of_frequency": 0.76, "cubic_forces_at_classical_thermal_displacements_percent_of_harmonic": 13, "four_phonon_percent_of_heat_carrying_phonons_scattering": 5, "tunnelling_percent_of_conductivity": null}, "structure": {"cell": {"a": 8.435, "c": 4.219}, "sites": [["Mg", "2e", 0, 0.5, 0.5], ["Mg", "4k", 0.2494, 0.2494, 0.5], ["Mg", "4l", 0.2498, 0, 0], ["Mg", "4n", 0.249, 0.5, 0], ["Co", "1b", 0, 0, 0.5], ["V", "1d", 0.5, 0.5, 0.5], ["O", "1a", 0, 0, 0], ["O", "1c", 0.5, 0.5, 0], ["O", "2f", 0, 0.5, 0], ["O", "4j", 0.2499, 0.2499, 0], ["O", "4m", 0.2525, 0, 0.5], ["O", "4o", 0.2453, 0.5, 0.5]], "relaxed_in": "r²SCAN+U (U = 2.3 eV on Co and 1 eV on V)", "starting_structure": "a calculated one from the Materials Project"}, "ground_state": {"method": "r²SCAN+U", "program": "dft", "energy_above_hull_meV_per_atom": 35, "magnetic_order": "antiferromagnetic"}, "notes_on_the_results": {"notes": ["The forces are those of the antiferromagnetic state that was calculated, at 0 K. Its spins or orbitals then have less symmetry than the crystal, so the fit averages the force constants over their domains, and misses the harmonic forces by 2.3%. Heat that the spins carry is left out, and so is their scattering of phonons. That scattering would lower the lattice's part, above all where the spins are disordered. In our test at 300 K, MnF₂, MnO and MnTe, and NiO and Fe₂O₃ with a U, came out at 0.7 to 1.4 times their measured conductivities, but Cr₂O₃ at 3.4 times.", "The conductivity would be 6% higher without four-phonon scattering, and unchanged in the relaxation-time approximation.", "Our own correction for the longest sound waves, which phono3py's mesh samples poorly, gives 19% of the conductivity.", "The grains' walls are taken to scatter every phonon. The conductivity in grains includes 1.5 W/(m K) of tunnelling, which was calculated again with the walls' scattering added to the modes' widths. The values by axis within one grain include tunnelling.", "Tunnelling isn't calculated again for the mean values without four-phonon scattering and with one isotope of each element, but is held at 1.5 W/(m K).", "By the fitted force constants, the lowest optical mode at Γ is 173 cm⁻¹, moving the atoms mostly along c, with 51% of its kinetic energy on Co, 20% on V, 17% on O and 12% on Mg; and the lowest mode of the waves that double the cell, at X, is 113 cm⁻¹, moving the atoms mostly along c, with 44% of its kinetic energy on Mg (19% on Mg3 and 12% on Mg2), 31% on O (11% on O5) and 24% on Co. A mode can be low because its atoms are heavy, so these shares needn't show which atom is held most loosely.", "A separate calculation of its harmonic spectrum, by frozen waves, found no imaginary mode at its own wavevectors.", "The remaining notes are on the crystal's structure and ground state.", "The lowest calculated mixture of competing phases rests on the fitted energy of Co, with which that metal's compounds are usually off by 0.1 eV for each of its atoms, and seldom by over 0.3. Alloys and other metal-rich compounds of Co are left out in r²SCAN+U, and one of them might lower the mixture."]}, "run_times": {"this_property": ["Drawing of randomly displaced supercells: 5 s on 4 vCPUs (AMD EPYC).", "r²SCAN+U single point, 25 runs (spin-polarised): from 2.2 min (192 atoms, 4 k-points) to 45 min (320 atoms, 2×2×2 k-mesh) on 16 vCPUs (Intel Xeon), summing to 4.8 h.", "r²SCAN+U single point (320 atoms, 2×2×2 k-mesh, spin-polarised): 13 min on 32 vCPUs (Intel Xeon).", "PBEsol+U single point, 2 runs (64 atoms, 16 k-points, spin-polarised): 21 to 39 s each on 16 vCPUs (Intel Xeon).", "PBEsol+U search for the lowest filling of the orbitals (64 atoms, 4 k-points, spin-polarised, light settings): 2.9 min on 16 vCPUs (Intel Xeon).", "PBEsol+U relaxation, 2 runs (64 atoms, spin-polarised): 46 s (16 k-points, 5 steps) and 71 s (96 k-points, 2 steps) on 16 vCPUs (Intel Xeon).", "PBEsol+U single point with band energies, 2 runs (64 atoms, 96 k-points, spin-polarised): 59 s (bands at 47 k-points) and 98 s (bands at 37 k-points) on 16 vCPUs (Intel Xeon).", "PBEsol+U DFPT permittivity and Born charges with their ground state (64 atoms, 36 k-points, further k-points of its own for the field's response, spin-polarised): 16 min on 16 vCPUs (Intel Xeon).", "phono3py and FourPhonon, phonon Boltzmann transport with three-phonon scattering and randomly sampled four-phonon processes, after a fit of force constants to given forces (32 atoms, 225 three-phonon q-points): 6.0 min on 16 vCPUs (AMD EPYC).", "Together these used 92 vCPU-hours."]}}